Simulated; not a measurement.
{"formula": "CdGa2Te4", "space_group": "I-4", "property": "surface energy and band edges", "of": {"face": "(1 0 1)", "terminations": ["Te, with Ga at 0.75 Å beneath it as cut", "Cd, with Te at 0.75 Å beneath it as cut"]}, "method": {"name": "r²SCAN+rVV10 on a slab", "program": "dft"}, "notes": ["The cut breaks 4.9 Cd–Te (2.82 Å) and 2.4 Ga–Te (2.64 Å) bonds per nm², for the two new faces together.", "The slab's two sides differ, so its energy and stress are their means, and any pair of numbers is in the order of the terminations.", "The slab is bare and stoichiometric. A learned potential (PET-OMat) chose its cut.", "The values leave out spin–orbit coupling.", "The remaining notes are on the crystal's structure and ground state.", "The gap in r²SCAN+rVV10 is typically 20 to 30% too narrow, by our tests.", "With spin–orbit coupling a gap in r²SCAN+rVV10 is usually too narrow, so it needn't be nearer the real one than the gap without."], "caution": "Some of these results are doubtful; see the notes after them.", "structure": {"cell": {"a": 6.166, "c": 11.767}, "sites": [["Cd", "2a", 0, 0, 0], ["Ga", "2b", 0, 0, 0.5], ["Ga", "2c", 0, 0.5, 0.25], ["Te", "8g", 0.2238, 0.2481, 0.6386]], "relaxed_in": "r²SCAN+rVV10", "starting_structure": "a measured one from the Crystallography Open Database", "slab": {"atoms": 28, "thickness_A": 21.8, "surface_cell": {"a": 6.17, "b": 7.32, "gamma": 114.9}}}, "values": {"mean_surface_energy_J_per_m2": null, "ionisation_energy_eV": null, "electron_affinity_eV": null}, "ground_state": {"method": "r²SCAN+rVV10", "program": "dft", "energy_above_hull_meV_per_atom": 0, "magnetic_order": "none"}, "notes_on_the_results": {"notes": ["As cut, the slab has an electric field inside, from a polar cut or from charge that passes between its sides, and it wasn't relaxed. Another termination of this face needn't have one. Such a field tilts a slab's levels, and makes its energy depend on its thickness. So its figures are unreliable, and none is given as a value."], "on_the_method": {"known_error": "None applies, since it gives no value."}}, "run_times": {"this_property": ["The learned potential PET-OMat, first guess at the structure, which DFT may not use (7 atoms): 7 s on 4 vCPUs (AMD EPYC).", "The learned potential PET-OMat, screening and relaxations of candidate slabs, 4 runs (at most 128 atoms): from 66 s (1 face) to 4.0 min (13 faces) on 16 vCPUs, summing to 8.0 min.", "r²SCAN+rVV10 single point, 26 runs: from 11 s (14 atoms, 40 k-points) to 3.1 min (56 atoms, 45 k-points, cell with vacuum) on 16 vCPUs (AMD EPYC), summing to 31 min.", "r²SCAN+rVV10 single point, 4 runs: from 10 s (7 atoms, 54 k-points) to 23 s (14 atoms, 45 k-points) on 4 vCPUs (AMD EPYC), summing to 62 s.", "r²SCAN+rVV10 single point, 2 runs (7 atoms): 40 s (64 k-points) and 2.1 min (960 k-points) on 4 vCPUs.", "r²SCAN+rVV10 relaxation in a fixed cell, 4 runs (cell with vacuum): from 81 s (56 atoms, 4 k-points, 9 steps) to 3.3 min (84 atoms, 4 k-points, 9 steps) on 16 vCPUs (AMD EPYC), summing to 8.4 min.", "r²SCAN+rVV10 single point with band energies, 2 runs (cell with vacuum): 3.6 min (56 atoms, 15 k-points, bands at 17 k-points) and 5.5 min (84 atoms, 6 k-points, bands at 14 k-points) on 16 vCPUs (AMD EPYC).", "r²SCAN+rVV10 single point with band energies, 2 runs (7 atoms, bands at 1 k-point): 6 s (32 k-points) and 8 s (4×4×4 k-mesh) on 4 vCPUs (AMD EPYC).", "HSE06 single point with band energies (7 atoms, 4×4×4 k-mesh, bands at 1 k-point): 20 s on 16 vCPUs (AMD EPYC 9R45).", "HSE06 single point, 2 runs (cell with vacuum): 3.7 min (56 atoms, 4 k-points) and 4.5 min (42 atoms, 6 k-points) on 16 vCPUs (AMD EPYC).", "Together these used 18 vCPU-hours.", "These runs were for 8 cuts of its faces together."]}}